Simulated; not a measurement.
{"subject": "AlP with Cd on 3.12% of the Al sites (7.6×10²⁰ cm⁻³)", "series": ["Dopants on 3.12% of the Al sites of AlP (7.6×10²⁰ cm⁻³)", "Cd on Al in AlP"], "host": {"name": "AlP", "space_group": "F-43m", "conventional_vectors_ang": {"a": [5.478, 0.0, 0.0], "b": [0.0, 5.478, 0.0], "c": [0.0, 0.0, 5.478]}, "about": "Its lattice was relaxed beforehand in our DFT code, with r²SCAN.", "conduction_edge_at": "X", "valence_edge_at": "Γ"}, "cell": {"about": "One neutral dopant in a periodic cell with the undoped lattice, so the dopants form an ordered array, all of them substitutional, with no pairs, clusters or compensating defects. It doesn't show whether so much can be dissolved, or how much of it would be active in a real sample. In particular, one neutral dopant can't form a negative DX centre by taking another's electron.", "formula": "Al31P32Cd", "nearest_dopants_apart_ang": 11.0, "vectors_ang": [[10.957, 0.0, 0.0], [0.0, 10.957, 0.0], [0.0, 0.0, 10.957]]}, "structure": {"method": "r²SCAN in VASP 6.6.1 (our patched build), on a k-mesh of 3×3×3, through Γ, with our own optimiser. PBEsol first relaxed 6 starts with no symmetry in a cell of 64 atoms: the dopant on its site, with its neighbours moved out or in, with a bond broken in either of two ways, and shaken. r²SCAN then relaxed the lowest few there, each with the symmetry that it nearly had, and the best once more with no symmetry and a bond stretched. A form with less symmetry is taken only if it's lower by about 0.03 eV. In r²SCAN, a dopant whose valence differs from the replaced atom's began with a moment, and unless one is given lost it, or was lower without it. A hybrid's own relaxation, which wasn't run, might trap a carrier that this leaves free.", "site": "Al site, beside 4 P", "point_group": "-43m", "keeps_the_site's_symmetry": true, "dopant's_move_ang": 0.0, "bonds_ang": ["P 2.518", "P 2.518", "P 2.518", "P 2.518"], "the_replaced_atom's_bonds_ang": ["P 2.372", "P 2.372", "P 2.372", "P 2.372"], "atoms_near_the_dopant_ang": ["Cd 0.000 0.000 0.000", "P 1.454 1.454 1.454", "P 1.454 -1.454 -1.454", "P -1.454 1.454 -1.454", "P -1.454 -1.454 1.454", "Al 0.008 2.754 2.754", "Al -0.008 2.754 -2.754", "Al -0.008 -2.754 2.754", "Al 0.008 -2.754 -2.754", "Al 2.754 0.008 2.754", "Al 2.754 -0.008 -2.754", "Al 2.754 2.754 0.008", "Al 2.754 -2.754 -0.008", "Al -2.754 -0.008 2.754", "Al -2.754 0.008 -2.754", "Al -2.754 2.754 -0.008", "Al -2.754 -2.754 0.008"]}, "lattice_strain": {"method": "r²SCAN in VASP 6.6.1 (our patched build): the doped cell's stress, less the undoped cell's and corrected for the plane waves' cutoff and the forces left on its atoms, over the host's stiffness. This is the strain that would free the cell, to first order, averaged over the dopant's orientations. It includes the free carriers' own effect. The bands below are at the undoped lattice, and the gap's further change is the undoped host's under this strain, in r²SCAN.", "known_error": "Against measured lattices, for 17 dopants in Si, Ge, diamond, GaAs, GaSb and two oxides, the median error in the strain over the dopants' density was 0.25 Å³, or 9%, with every sign right, which passed our check. In those oxides, Nb's in SrTiO₃ was 1% too large, and Sn's in In₂O₃ 37% too small. It has no layered host.", "mean_linear_strain_percent": 0.217, "linear_strain_over_the_dopants'_density_ang3": 2.86, "gap's_further_change_eV": 0.012}, "bands": {"method": "Each method is a self-consistent run in VASP 6.6.1 (our patched build) on the structure above, with a Gaussian smearing of 0.08 eV and no spin–orbit coupling. Our own script unfolds its orbitals by projecting them on the host's Bloch states. A doped cell's band edge is where most of the weight of the host's edge state has gone, so the dopant's own states may lie in the gap beyond it. Where the dopant splits degenerate states, an edge or valley is the mean of those that fold onto one k-point of the cell. Changes are from the same cell with no dopant, and an edge's own shift is against the mean potential at the cores of the host's atoms beyond the dopant's neighbours. A share on an atom is that of the weight within all the atoms' spheres. Carriers count as free where over half of their orbital (or 35%, if that gives a whole number of them) lies on the host's few states nearest the edge, or nearly all on its nearest dozen, and the edge itself holds some. Two filled orbitals that share one such state evenly count as one. The plane waves reach 330 eV, with the PAW files Al_GW, Cd_GW and P_GW. The undoped host's Fermi surface for that many carriers comes from fine k-meshes of its primitive cell, in the same method, at 0 K, and gives the rigid bands' values. The unfolded band's shift and slope at 4 pairs of k-points then give the values with the dopant, and those with the same carriers in a uniform background in its place. Those points lie away from the array's Bragg planes, on HSE06's surface for the nearest of 0.5, 1, 2 or 3 carriers in the cell. An ordered array also slows an orbital just by mixing in the host's states that it folds nearby, as a random alloy wouldn't. So the slope is divided by that which the same mixture of up to 14 of the nearest would have in the rigid bands. The Fermi level and the edges keep the array's repulsion between those states, except among nearly level ones, whose mean is taken. The optical mass is ne²/ε₀ωp², with ωp unscreened, so a measured plasma edge lies lower by about √ε∞. It has no enhancement by phonons. None of these functionals has the carriers' dynamical screening, which narrows a real doped crystal's gap, and only the hybrid has part of their exchange. The array folds host states near the valence edge onto each other, and the dopant's self-consistent potential mixes them. The scattering potential is the root-mean-square matrix element between those that first become nearly level, about 0.15 eV from the edge and 0.57 Å⁻¹ apart, times the cell's volume. Where a second band is nearly level at the same wavevector, the mean includes the element with it too, which may be zero by symmetry. In the Born approximation the rate of scattering between them goes as its square. It isn't a mobility, and says nothing of scattering between other states. It's left out where the dopant mixes them strongly with further levels. Levels are from the doped cell's valence edge, and their ranges are over the k-points that were run. The dopant's own are the states with over a quarter of their weight on it, within the energies that were looked at. For these levels, an edge that isn't well defined is taken as the undoped cell's, aligned by the potential at the cores, or, in a cell with no free carriers or partly filled band, as its lowest empty level, if that is higher.", "known_error": "The masses missed our check against measured plasma energies: for 10 pairs of host and dopant, HSE06's median error was 32%, and the meta-GGAs' 19 to 34%. In HSE06, Mo in In₂O₃ got no mass, and counts as a miss. P in Ge was within 1%, Sn in In₂O₃ about 10% too light, C in GaAs 45% too heavy, and Nb in SrTiO₃ 65% too light. Two labs' masses for Al in ZnO themselves differ by a factor of 1.8. The rise of the absorption edge, or of the Fermi level over the valence edge, missed our check: for 10 donors in oxides and GaN, HSE06's was always above the measured one, by a median of 0.24 eV, or 82%, and the meta-GGAs' by 0.23 to 0.29 eV. It had the right order in 39 of the 41 pairs of one lab's samples that differ by over 0.05 eV. The gap's narrowing by carriers missed our check: for Si in β-Ga₂O₃ and Zn in GaAs, HSE06 gave only about 12% of that inferred from measurements, and the meta-GGAs about 5%. Which of a dopant's carriers are bound, and its own levels, weren't checked against measurements, and one dopant in a cell can't be a mixture of charge states. Mo on 6.25% of In₂O₃'s In sites has no free electrons here in HSE06, though measured Mo-doped films have 2 to 5×10²⁰ cm⁻³. In our tests on F in ZnO and Al in Si, a cutoff of 620 eV with finer grids moved the meta-GGAs' change of gap, Fermi level and mass by at most 1%. For Al in 54 atoms of Si, a finer k-mesh moved HSE06's by 3%, 1% and under 1%. The array's shape matters. For 147 dopants in two shapes of cell, scaled to one concentration, r²SCAN's change of gap differed by a median of 0.012 eV (28% of it), and for one in ten by over 0.04 eV, or more than its own size. Between two shapes of cell, for 120 donors and acceptors in r²SCAN, the dopant's effect on the Fermi level differed by a median of 0.006 eV (2% of its depth), and for one in ten by over 0.04 eV (9%). Its effect on the mass differed by under 4% of the mass for nine in ten.", "HSE06, a screened hybrid": {"k_mesh": "2×2×2, shifted off Γ", "spin": "It was run without spin.", "outcome": "Each dopant gives 1 free hole to the host's valence band, or 7.6×10²⁰ cm⁻³.", "undoped_gap_eV": 2.285, "gap_change_eV": -0.127, "conduction_edge": {"shift_eV": 0.059, "weight_kept_percent": 98, "on_the_dopant_percent": 1.5}, "valence_edge": {"shift_eV": 0.186, "weight_kept_percent": 77, "on_the_dopant_percent": 6.0, "split_between": [{"shift_eV": -0.376, "weight_percent": 21}, {"shift_eV": 0.186, "weight_percent": 77}]}, "free_holes": {"with_the_dopant": {"fermi_level_below_the_valence_edge_eV": 0.109, "fermi_level_below_the_conduction_edge_eV": 2.268, "optical_mass_in_electron_masses": 0.635, "unscreened_plasma_energy_eV": 1.28}, "undoped_in_a_uniform_background": {"gap_change_eV": 0.005, "fermi_level_below_the_valence_edge_eV": 0.139, "optical_mass_in_electron_masses": 0.603, "unscreened_plasma_energy_eV": 1.32}, "undoped_with_rigid_bands": {"fermi_level_below_the_valence_edge_eV": 0.134, "optical_mass_in_electron_masses": 0.606, "unscreened_plasma_energy_eV": 1.32, "states_at_the_fermi_level_per_eV_cm3": 8.2e+21}}, "band_at_the_fermi_surface": {"slope_over_the_undoped_band's": 0.95, "at_each_pair_of_k_points": [0.95, 0.99, 0.94, 0.94], "with_only_the_seven_nearest_put_down_to_the_array": 0.82, "with_the_array's_own_slowing": 0.74, "weight_kept_percent": 62, "on_the_dopant_percent": 7.1, "mostly_in_its_shell": "p", "on_the_replaced_atom_when_undoped_percent": 0.5}, "scattering_potential_for_holes_eV_ang3": 100.0, "notes": ["The mass with the dopant is rough, and may change much with the cell, since the band keeps only 62% of its weight at the sampled k-points."]}, "r²SCAN, a meta-GGA": {"k_mesh": "6×6×6, shifted off Γ", "spin": "It was started with a moment, and lost it.", "outcome": "Each dopant gives 1 free hole to the host's valence band, or 7.6×10²⁰ cm⁻³.", "undoped_gap_eV": 1.933, "gap_change_eV": -0.103, "conduction_edge": {"shift_eV": 0.061, "weight_kept_percent": 98, "on_the_dopant_percent": 1.5}, "valence_edge": {"shift_eV": 0.164, "weight_kept_percent": 76, "on_the_dopant_percent": 6.3, "split_between": [{"shift_eV": -0.354, "weight_percent": 21}, {"shift_eV": 0.164, "weight_percent": 76}]}, "free_holes": {"with_the_dopant": {"fermi_level_below_the_valence_edge_eV": 0.103, "fermi_level_below_the_conduction_edge_eV": 1.933, "optical_mass_in_electron_masses": 0.671, "unscreened_plasma_energy_eV": 1.25}, "undoped_in_a_uniform_background": {"gap_change_eV": 0.027, "fermi_level_below_the_valence_edge_eV": 0.129, "optical_mass_in_electron_masses": 0.635, "unscreened_plasma_energy_eV": 1.29}, "undoped_with_rigid_bands": {"fermi_level_below_the_valence_edge_eV": 0.129, "optical_mass_in_electron_masses": 0.632, "unscreened_plasma_energy_eV": 1.29, "states_at_the_fermi_level_per_eV_cm3": 8.5e+21}, "rigid_bands'_change_with_spin_orbit_coupling": {"fermi_level's_depth_eV": 0.019, "optical_mass_percent": 5}}, "band_at_the_fermi_surface": {"slope_over_the_undoped_band's": 0.94, "at_each_pair_of_k_points": [0.94, 0.98, 0.93, 0.93], "with_only_the_seven_nearest_put_down_to_the_array": 0.81, "with_the_array's_own_slowing": 0.73, "weight_kept_percent": 62, "on_the_dopant_percent": 7.5, "mostly_in_its_shell": "p", "on_the_replaced_atom_when_undoped_percent": 0.5}, "scattering_potential_for_holes_eV_ang3": 97.0, "notes": ["The mass with the dopant is rough, and may change much with the cell, since the band keeps only 62% of its weight at the sampled k-points."]}, "TASK, a meta-GGA made for band gaps": {"k_mesh": "6×6×6, shifted off Γ", "spin": "It was started with a moment, and lost it.", "outcome": "Each dopant gives 1 free hole to the host's valence band, or 7.6×10²⁰ cm⁻³.", "undoped_gap_eV": 2.491, "gap_change_eV": -0.113, "conduction_edge": {"shift_eV": 0.063, "weight_kept_percent": 98, "on_the_dopant_percent": 1.5}, "valence_edge": {"shift_eV": 0.176, "weight_kept_percent": 76, "on_the_dopant_percent": 6.6, "split_between": [{"shift_eV": -0.367, "weight_percent": 22}, {"shift_eV": 0.177, "weight_percent": 75}]}, "free_holes": {"with_the_dopant": {"fermi_level_below_the_valence_edge_eV": 0.103, "fermi_level_below_the_conduction_edge_eV": 2.481, "optical_mass_in_electron_masses": 0.667, "unscreened_plasma_energy_eV": 1.25}, "undoped_in_a_uniform_background": {"gap_change_eV": 0.03, "fermi_level_below_the_valence_edge_eV": 0.132, "optical_mass_in_electron_masses": 0.623, "unscreened_plasma_energy_eV": 1.3}, "undoped_with_rigid_bands": {"fermi_level_below_the_valence_edge_eV": 0.132, "optical_mass_in_electron_masses": 0.621, "unscreened_plasma_energy_eV": 1.3, "states_at_the_fermi_level_per_eV_cm3": 8.3e+21}}, "band_at_the_fermi_surface": {"slope_over_the_undoped_band's": 0.93, "at_each_pair_of_k_points": [0.93, 0.97, 0.92, 0.92], "with_only_the_seven_nearest_put_down_to_the_array": 0.8, "with_the_array's_own_slowing": 0.72, "weight_kept_percent": 61, "on_the_dopant_percent": 7.9, "mostly_in_its_shell": "p", "on_the_replaced_atom_when_undoped_percent": 0.5}, "scattering_potential_for_holes_eV_ang3": 100.0, "notes": ["The mass with the dopant is rough, and may change much with the cell, since the band keeps only 61% of its weight at the sampled k-points."]}, "LAK, a meta-GGA made for gaps and bonding": {"k_mesh": "6×6×6, shifted off Γ", "spin": "It was started with a moment, and lost it.", "outcome": "The dopant mixes so strongly with the host's valence band that its holes are neither clearly free nor clearly bound, so they are given no number, Fermi level or mass.", "undoped_gap_eV": 2.399, "conduction_edge": {"shift_eV": 0.056, "weight_kept_percent": 98, "on_the_dopant_percent": 1.4}, "valence_edge": {"note": "It isn't well defined, since the dopant spreads its weight over levels that lie well apart.", "split_between": [{"shift_eV": -0.33, "weight_percent": 25}, {"shift_eV": 0.187, "weight_percent": 72}]}, "valence_band_at_the_level_that_one_hole_for_each_dopant_would_reach": {"slope_over_the_undoped_band's": 0.93, "at_each_pair_of_k_points": [0.93, 0.97, 0.91, 0.91], "with_only_the_seven_nearest_put_down_to_the_array": 0.76, "with_the_array's_own_slowing": 0.68, "weight_kept_percent": 57, "on_the_dopant_percent": 8.5, "mostly_in_its_shell": "p", "on_the_replaced_atom_when_undoped_percent": 0.5}, "impurity_bands_in_the_gap": [{"mean_eV": 0.07, "range_eV": [-0.03, 0.18], "filled_percent": 67, "on_the_dopant_percent": 9, "on_its_neighbours_percent": 34, "can_hold_electrons": 2}], "energies_looked_at_eV": [-0.9, 4.9]}, "agreement": "The methods that give one agree on the number of free carriers. At the undoped lattice the gap narrows in HSE06, r²SCAN and TASK. Against the rigid bands', the optical mass changes by no more than 8% in HSE06, r²SCAN and TASK."}, "run_times": ["PBEsol relaxation of a doped cell in VASP, 6 runs (64 atoms): 176 to 389 s each on 8 vCPUs (AMD EPYC, Intel Xeon).", "r²SCAN relaxation of a doped cell in VASP, 2 runs (64 atoms): 267 to 452 s each on 16 vCPUs (AMD EPYC).", "r²SCAN relaxation of a doped cell in VASP (64 atoms): 1,342 s on 32 vCPUs (AMD EPYC).", "r²SCAN bands of the doped cell in VASP (64 atoms): 595 s on 16 vCPUs (AMD EPYC).", "r²SCAN stress of the doped cell in VASP (64 atoms): 1,649 s on 16 vCPUs (AMD EPYC).", "r²SCAN stress of the undoped cell in VASP (64 atoms): 581 s on 16 vCPUs (Intel Xeon).", "r²SCAN bands of the doped cell in VASP (64 atoms): 622 s on 32 vCPUs (Intel Xeon).", "r²SCAN bands of the undoped cell in VASP (64 atoms): 629 s on 16 vCPUs (Intel Xeon).", "r²SCAN bands of the undoped cell with carriers in a uniform background in VASP (64 atoms): 701 s on 16 vCPUs (AMD EPYC).", "TASK bands of the doped cell in VASP (64 atoms): 459 s on 32 vCPUs (AMD EPYC).", "TASK bands of the undoped cell in VASP (64 atoms): 404 s on 16 vCPUs (AMD EPYC).", "TASK bands of the undoped cell with carriers in a uniform background in VASP (64 atoms): 674 s on 16 vCPUs (Intel Xeon).", "LAK bands of the doped cell in VASP (64 atoms): 445 s on 32 vCPUs (AMD EPYC).", "LAK bands of the undoped cell in VASP (64 atoms): 442 s on 16 vCPUs (Intel Xeon).", "LAK bands of the undoped cell with carriers in a uniform background in VASP (64 atoms): 518 s on 16 vCPUs (AMD EPYC).", "HSE06 bands of the doped cell in VASP (64 atoms): 2,146 s on 32 vCPUs (Intel Xeon).", "HSE06 bands of the undoped cell in VASP (64 atoms): 795 s on 32 vCPUs (Intel Xeon).", "HSE06 bands of the undoped cell with carriers in a uniform background in VASP (64 atoms): 1,124 s on 32 vCPUs (AMD EPYC)."]}